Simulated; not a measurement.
{"formula": "Li4AuI5", "space_group": "R3m", "property": "Mössbauer parameters", "of": {"nucleus": "197Au"}, "method": {"name": "r²SCAN+rVV10", "program": "dft", "known_error": "Those of linear gold(I) were 11 to 38% too small, and those of square-planar gold(III) up to 1.9 mm/s off, most of all where the measured one is near zero."}, "notes": ["Spin–orbit coupling is left out, which can move the gradients at and beside Au and I. In our tests it moved some heavy elements' by next to nothing, and Bi's in Bi₂Se₃ by over half.", "The line was fitted to shifts from −1.47 to +2.45 mm/s, so one outside that range may be further off.", "The remaining notes are on the crystal's structure and ground state.", "In our tests on compounds of Rh, Ir, Pd, Pt or Au with oxygen or a halogen, the gap in r²SCAN+rVV10 was typically 30 to 50% narrower than HSE06's, which may itself be too wide.", "With spin–orbit coupling a gap in r²SCAN+rVV10 is usually too narrow, so it needn't be nearer the real one than the gap without."], "values": {"sites": {"Au": {"isomer_shift_mm_per_s": null, "quadrupole_splitting_mm_per_s": 0.07, "Vzz_1e21_V_per_m2": 0.67, "asymmetry": 0, "Vzz_axis": "along c (towards a neighbouring I)"}}}, "structure": {"cell": {"a": 4.527, "c": 54.523}, "sites": [["Li", "3a", 0, 0, 0], ["Li", "3a", 0, 0, 0.1997], ["Li", "3a", 0, 0, 0.3994], ["Li", "3a", 0, 0, 0.5999], ["Au", "3a", 0, 0, 0.7998], ["I", "3a", 0, 0, 0.0506], ["I", "3a", 0, 0, 0.2504], ["I", "3a", 0, 0, 0.4498], ["I", "3a", 0, 0, 0.6505], ["I", "3a", 0, 0, 0.8513]], "relaxed_in": "r²SCAN+rVV10", "starting_structure": "a calculated one from the Alexandria database"}, "ground_state": {"method": "r²SCAN+rVV10", "program": "dft", "energy_above_hull_meV_per_atom": 49, "magnetic_order": "none"}, "notes_on_the_results": {"notes": ["The parameters are for atoms at rest. Velocities are for the γ ray of 77.3 keV. The splitting has the sign of eQVzz, for the ground level's tabulated quadrupole moment Q of +547 mb (Stone, IAEA, INDC(NDS)-0833, 2021).", "At Au the isomer shift comes out as −3.25 mm/s.", "By Löwdin's projections in the DFT code, Au's d orbitals hold 9.91 electrons, and dxy + dx²−y² − (dxz + dyz)/2 − dz² is −0.01, with z along the axis of Vzz. These counts move charge from anions to cations, so they compare only between sites with like neighbours, and to about 0.03 electron. A positive imbalance makes Vzz more positive, but uneven p orbitals, which aren't counted, often outweigh it.", "The isomer shift is against a source in Pt, from the density at the nucleus by a straight line that is fitted to the measured shifts of 12 sites. It misses those by nearly a fifth of their range, so the shift isn't given as a value."]}, "run_times": {"this_property": ["r²SCAN+rVV10 single point with electric field gradients (10 atoms, 128 k-points): 35 s on 4 vCPUs (Intel Xeon).", "r²SCAN+rVV10 single point (10 atoms, 128 k-points): 51 s on 4 vCPUs (Intel Xeon).", "Together these used 5.7 vCPU-minutes."]}}